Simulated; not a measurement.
{"formula": "CuMnGaO4", "space_group": "P4_122", "property": "relaxed structure and formation energy", "method": {"name": "r²SCAN+U (U = 1.7 eV on Mn)", "program": "dft", "known_error": "On oxides and halides with a U in our tests, it missed measured formation enthalpies by 0.03 eV per atom and volumes by 1% on average. Its competing phases and elements may have used any of our builds. Put on one zero, their energies agreed within 0.13 meV per atom in nine of ten, but about one magnetic run in fifty ended in another state."}, "notes": ["A learned potential took the relaxation's first steps, and DFT finished it. No distortion of lower symmetry was looked for, except any that an order of spins or orbitals brings, so the crystal may be unstable against one.", "The hull is built from a list of measured and predicted phases of these elements, in the same method. Most of those were relaxed by a learned potential and then loosely by DFT, which in a few left the potential's cell as it was.", "The energies of the metals with a U, and of O₂, F₂ and Cl₂, each have a shift that is fitted to measured formation enthalpies.", "A label such as O1 counts that element's sites, in the structure's order.", "The formation energy is relative to fcc Cu, Mn's fitted energy, α-Ga and O₂'s fitted energy.", "Our list of phases has no other structure of this formula, so none was compared.", "r²SCAN binds monovalent Cu in oxides too weakly against divalent Cu and the metal, by about 0.1 eV for each Cu atom in our test against measurement. So it makes Cu₂O unstable against CuO and Cu, though the real one is stable.", "r²SCAN+U can choose the wrong magnetic order, or give one to a crystal that really has none."], "caution": "Some of these results are doubtful; see the notes after them.", "structure": {"cell": {"a": 5.886, "c": 8.327}, "sites": [["Cu", "4c", 0.2476, 0.2476, 0.375], ["Mn", "4a", 0, 0.2505, 0], ["Ga", "4b", 0.5, 0.2516, 0], ["O", "8d", 0.0238, 0.2465, 0.7647], ["O", "8d", 0.2468, 0.4728, 0.9881]], "relaxed_in": "r²SCAN+U (U = 1.7 eV on Mn)", "before_relaxation": {"source": "a calculated one from the Open Quantum Materials Database", "space_group": "P4_122", "cell": {"a": 5.896, "c": 8.313}, "sites": [["Cu", "4c", 0.2476, 0.2476, 0.375], ["Mn", "4a", 0, 0.2501, 0], ["Ga", "4b", 0.5, 0.2517, 0], ["O", "8d", 0.0224, 0.2458, 0.7642], ["O", "8d", 0.246, 0.4739, 0.9892]]}}, "values": {"formation_energy_eV_per_atom": -1.698, "energy_above_hull_meV_per_atom": 41, "band_gap_eV": 0.12, "gap_is_direct": false, "least_direct_gap_eV": 0.27, "density_g_per_cm3": 5.81, "volume_Å3_per_atom": 10.3, "magnetic_order": "ferrimagnetic", "kind_of_order_is_decided_in_this_method": true, "net_moment_μB_per_formula_unit": 3.0, "dimensions_of_bonding": 3, "is_polar": false, "nearest_neighbours_Å": {"Mn–O": 1.96, "Cu–O": 1.98, "Ga–O": 1.98}, "neighbours": {"Cu": "4 O (2 at 1.98 and 2 at 2.00 Å) [CuO₄ tetrahedron]", "Mn": "6 O (4 at 1.96 and 2 at 1.98 Å) [MnO₆ octahedron, angles 83 to 96°]", "Ga": "6 O (2 at 1.98, 2 at 1.99 and 2 at 2.01 Å) [GaO₆ octahedron, angles 83 to 98°]", "O1": "2 Mn at 1.96 and 1.98 Å, 1 Cu at 1.98 Å and 1 Ga at 2.01 Å", "O2": "1 Mn at 1.96 Å, 2 Ga at 1.98 and 1.99 Å and 1 Cu at 2.00 Å"}, "shortest_distances_of_other_pairs_Å": {"Ga–Ga": 2.93, "Mn–Ga": 2.94, "Mn–Mn": 2.95, "Cu–Mn": 3.44, "Cu–Ga": 3.45, "Cu–Cu": 3.58}, "lowest_mixture_of_other_formulas": [{"formula": "Ga2O3", "space_group": "C2/m", "share_of_atoms": 0.357, "formation_energy_eV_per_atom": -2.176, "structure_is_from": "the Materials Project"}, {"formula": "Mn2O3", "space_group": "Pbca", "share_of_atoms": 0.357, "formation_energy_eV_per_atom": -2.018, "structure_is_from": "the Materials Project"}, {"formula": "CuO", "space_group": "C2/c", "share_of_atoms": 0.286, "formation_energy_eV_per_atom": -0.845, "structure_is_from": "the Materials Project"}], "energy_above_that_mixture_meV_per_atom": 41}, "notes_on_the_results": {"notes": ["Through its 4 O, Cu shares corners with 6 Mn and 6 Ga. Through its 6 O, Mn shares edges with 2 Mn and 4 Ga, and corners with 6 Cu. Through its 6 O, Ga shares edges with 4 Mn and 2 Ga, and corners with 6 Cu.", "Occupations of the d shells' natural orbitals, out of 1 for each spin, with U = 1.7 eV on Mn: Mn, majority 1.00, 0.99 × 2, 0.64 × 2 and minority 0.25 × 2, 0.09, 0.08, 0.07.", "The electrons with a U may settle in several states, and this is the lowest that a search found in this cell.", "The band gap is indirect, from Γ to M. Both edges of the gap belong to the majority spin. The least direct gap within one spin lies at a point near k = (0, 0, 0.25). Here k is in the reciprocal axes of the conventional cell.", "The crystal has moments on Cu, which has no U, and in our tests on such compounds so narrow a gap in r²SCAN+U was typically a seventh of HSE06's."]}, "run_times": {"relaxation_and_ground_state": ["The learned potential PET-OMat, first guess at the structure, which DFT may not use (28 atoms): 13 s on 4 vCPUs (AMD EPYC).", "r²SCAN+U single point, 2 runs (28 atoms, 36 k-points, spin-polarised): 66 s (light settings) and 78 s on 4 vCPUs (AMD EPYC).", "r²SCAN+U search for the lowest filling of the orbitals, 2 runs (28 atoms, 8 k-points, spin-polarised, light settings): 21 to 25 s each on 4 vCPUs (AMD EPYC).", "r²SCAN+U single point, 15 runs (28 atoms, spin-polarised): from 19 s (36 k-points, light settings) to 76 s (36 k-points) on 4 vCPUs (AMD EPYC), summing to 12 min.", "r²SCAN+U single point, 16 runs (spin-polarised): from 14 s (28 atoms, 36 k-points, light settings) to 2.1 min (56 atoms, 96 k-points) on 16 vCPUs (AMD EPYC), summing to 7.5 min.", "r²SCAN+U relaxation, 3 runs (spin-polarised): from 27 s (28 atoms, 64 k-points, 6 steps) to 74 s (56 atoms, 36 k-points, 5 steps) on 16 vCPUs (AMD EPYC), summing to 2.6 min.", "r²SCAN+U single point with band energies, 2 runs (28 atoms, 192 k-points, spin-polarised): 39 s (bands at 18 k-points) and 47 s (bands at 66 k-points) on 16 vCPUs (AMD EPYC).", "Together these used 4.1 vCPU-hours."]}}